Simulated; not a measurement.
{"formula": "Bi2MgSnO6", "space_group": "R3", "property": "band gap under pressure", "method": {"name": "r²SCAN, from cells of slightly less and more volume with the shape and atoms relaxed, at 0 K", "program": "dft", "known_error": "In our tests of r²SCAN on nine mostly stiff crystals without moments, the gap's dE/d ln V was on average 1.0 eV from the measured one and its dE/dP 7 meV per GPa, though a soft crystal's error per GPa can be many times that."}, "notes": ["The slopes leave out spin–orbit coupling, which can change them.", "The remaining notes are on the crystal's structure and ground state.", "With spin–orbit coupling a gap in r²SCAN is usually too narrow, so it needn't be nearer the real one than the gap without."], "caution": "Some of these results are doubtful; see the notes after them.", "structure": {"cell": {"a": 5.7, "c": 14.234}, "sites": [["Bi", "3a", 0, 0, 0], ["Bi", "3a", 0, 0, 0.5003], ["Mg", "3a", 0, 0, 0.2188], ["Sn", "3a", 0, 0, 0.7154], ["O", "9b", 0.1027, 0.3617, 0.2823], ["O", "9b", 0.1046, 0.7502, 0.7821]], "relaxed_in": "r²SCAN", "starting_structure": "a calculated one, made by putting other elements into a structure from the Materials Project or the Crystallography Open Database and relaxing it with the learned potential PET-OMat"}, "values": {"gap_slope_with_pressure_meV_per_GPa": -9.9, "gap_slope_with_log_volume_eV": 0.88, "least_direct_gap_slope_with_log_volume_eV": 0.87, "hydrostatic_bulk_modulus_GPa": 88.9}, "ground_state": {"method": "r²SCAN", "program": "dft", "energy_above_hull_meV_per_atom": 31, "band_gap_eV": 3.54, "band_gap_with_spin_orbit_eV": 3.09, "magnetic_order": "none"}, "notes_on_the_results": {"notes": ["With 2% less and more volume (steps of 0.02 in ln V), and the shape and atoms relaxed, the pressure changes by +1.94 and −1.62 GPa, which is a bulk modulus of 88.9 GPa. Each 1% of volume changes a by 0.24% and c by 0.52%.", "The r²SCAN gap changes by −16 meV when squeezed and by +19 meV when stretched, so dE/d ln V is 0.88 eV and dE/dP is −9.9 meV per GPa.", "The least direct gap changes by −17 meV when squeezed and by +18 meV when stretched, so its dE/d ln V is 0.87 eV and its dE/dP is −9.8 meV per GPa.", "A slope of under 1 eV in the volume is within the method's error, so even its sign is unsure.", "The remaining notes are on the crystal's structure and ground state.", "Without spin–orbit coupling, a wide gap in r²SCAN of an oxide of Bi is typically within about 10% of the measured edge of absorption."]}, "run_times": {"this_property": ["r²SCAN relaxation in a fixed cell, 5 runs (10 atoms, 7×7×7 k-mesh): from 9 s (1 step) to 18 s (5 steps) on 16 vCPUs (AMD EPYC), summing to 72 s.", "r²SCAN single point with band energies, 3 runs (10 atoms, 4×4×4 k-mesh, bands at 47 k-points): 12 to 13 s each on 4 vCPUs (AMD EPYC), summing to 37 s.", "Together these used 22 vCPU-minutes."]}}